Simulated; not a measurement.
{"formula": "La6IrTe5", "space_group": "C2/m", "property": "electric field gradients and quadrupole couplings", "method": {"name": "r²SCAN+rVV10", "program": "dft", "known_error": "These runs use the DFT code's usual PAW data, as the ground state did."}, "notes": ["The gradients are for atoms at rest. Vzz is the tensor's principal value of largest size. A coupling is the size of eQVzz/h, for the isotope's tabulated quadrupole moment Q (Stone, IAEA, INDC(NDS)-0833, 2021). A site's number counts its element's sites in the structure's order.", "Spin–orbit coupling is left out, which can move the gradients at and beside Ir and Te. In our tests it moved some heavy elements' by next to nothing, and Bi's in Bi₂Se₃ by over half.", "The gradients are those of the magnetic state, whose order, uneven filling of the orbitals or slight distortion can give a site a gradient or an asymmetry that the structure's symmetry forbids. Where it makes a site's atoms differ, the largest is given. An NQR line leaves out the hyperfine field of that order, which would split it."], "caution": "Some of these results are doubtful; see the notes after them.", "values": {"sites": {"La1": {"Vzz_1e21_V_per_m2": -2.72, "asymmetry": 0.06, "isotope": "139La", "quadrupole_coupling_size_MHz": 13.6, "highest_NQR_line_MHz": 2.9}, "La2": {"Vzz_1e21_V_per_m2": -2.74, "asymmetry": 0.18, "isotope": "139La", "quadrupole_coupling_size_MHz": 13.6, "highest_NQR_line_MHz": 2.92}, "Ir": {"Vzz_1e21_V_per_m2": 4.05, "asymmetry": 0.8, "Vzz_axis": "at 45° to its shortest bond (to La)", "isotope": "191Ir", "quadrupole_coupling_size_MHz": 80.0, "highest_NQR_line_MHz": 44.1}, "Te1": {"Vzz_1e21_V_per_m2": 9.8, "asymmetry": 0.1}, "Te2": {"Vzz_1e21_V_per_m2": 0.72, "asymmetry": 0.16}, "Te3": {"Vzz_1e21_V_per_m2": -4.91, "asymmetry": 0.01}}}, "structure": {"cell": {"a": 7.913, "b": 13.603, "c": 7.85, "beta": 109.42}, "sites": [["La", "4i", 0.2224, 0, 0.7644], ["La", "8j", 0.2257, 0.1509, 0.227], ["Ir", "2a", 0, 0, 0], ["Te", "2d", 0, 0.5, 0.5], ["Te", "4g", 0, 0.3355, 0], ["Te", "4h", 0, 0.1795, 0.5]], "relaxed_in": "r²SCAN+rVV10", "starting_structure": "a guess, made by putting other elements into another crystal's structure, and relaxing or resizing it with learned potentials"}, "ground_state": {"method": "r²SCAN+rVV10", "program": "dft", "energy_above_hull_meV_per_atom": 0, "magnetic_order": "ferromagnetic", "kind_of_order_is_decided_in_this_method": false}, "notes_on_the_results": {"notes": ["At Ir, a coarser mesh of k-points changes the gradient by 5%.", "By Löwdin's projections in the DFT code, Ir's d orbitals hold 7.97 electrons, and dxy + dx²−y² − (dxz + dyz)/2 − dz² is −0.01, with z along the axis of Vzz. These counts move charge from anions to cations, so they compare only between sites with like neighbours, and to about 0.03 electron. A positive imbalance makes Vzz more positive, but uneven p orbitals, which aren't counted, often outweigh it.", "The gradient at Ir is less sure than the known error says.", "At La1, La2, Te1, Te2 and Te3, a coarser mesh of k-points may change the gradient by up to a quarter, or by 0.04 × 10²¹ V/m² where it is small.", "Where the asymmetry is near 1, Vzz's sign and axis say little.", "The remaining notes are on the crystal's structure and ground state.", "The magnetic order is undecided, since the lowest states are too close to rank with confidence. DFT often gives a metal weak moments that the real one lacks, so this one's may not be real."]}, "run_times": {"this_property": ["r²SCAN+rVV10 single point with electric field gradients (12 atoms, 8×8×8 k-mesh, spin-polarised): 4.5 min on 16 vCPUs (Intel Xeon).", "r²SCAN+rVV10 single point with electric field gradients on a coarser k-mesh as a check (12 atoms, 294 k-points, spin-polarised): 96 s on 16 vCPUs (Intel Xeon).", "r²SCAN+rVV10 single point (12 atoms, 294 k-points, spin-polarised): 1.8 min on 16 vCPUs (AMD EPYC).", "Together these used 2.1 vCPU-hours."]}}